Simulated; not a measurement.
{"formula": "CeSb2", "space_group": "Cmce", "property": "electric field gradients and quadrupole couplings", "method": {"name": "r²SCAN+rVV10", "program": "dft", "known_error": "In our tests on 74 crystals, none a known magnet or with a U, 83 quadrupole couplings lay typically 10% from the measured ones, but small ones can be far off, and in four salts with nearly degenerate d orbitals Fe's Mössbauer splittings were mostly 1.6 to 3 times too large."}, "notes": ["The gradients are for atoms at rest. Vzz is the tensor's principal value of largest size. A coupling is the size of eQVzz/h, for the isotope's tabulated quadrupole moment Q (Stone, IAEA, INDC(NDS)-0833, 2021). A site's number counts its element's sites in the structure's order.", "Spin–orbit coupling is left out, which can move the gradients at and beside Ce and Sb. In our tests it moved some heavy elements' by next to nothing, and Bi's in Bi₂Se₃ by over half.", "The gradients are those of the magnetic state, whose order, uneven filling of the orbitals or slight distortion can give a site a gradient or an asymmetry that the structure's symmetry forbids. Where it makes a site's atoms differ, the largest is given. An NQR line leaves out the hyperfine field of that order, which would split it.", "The remaining notes are on the crystal's structure and ground state.", "r²SCAN leaves the 4f electron of trivalent Ce at the Fermi level, which can make an insulator a metal. A partly filled 4f shell has several states in r²SCAN, and a calculation can end in one that is up to 0.1 eV per atom above the lowest.", "r²SCAN+rVV10 can give a metal moments that are too large, or that the real one lacks, and can choose the wrong order."], "caution": "Some of these results are doubtful; see the notes after them.", "structure": {"cell": {"a": 6.28, "b": 6.157, "c": 18.177}, "sites": [["Ce", "8f", 0, 0.1376, 0.1103], ["Sb", "8e", 0.25, 0.3746, 0.25], ["Sb", "8f", 0, 0.133, 0.4362]], "relaxed_in": "r²SCAN+rVV10", "starting_structure": "a calculated one from the Materials Project"}, "values": {"sites": {"Ce": {"Vzz_1e21_V_per_m2": null}, "Sb1": {"Vzz_1e21_V_per_m2": -38.7, "asymmetry": 0.02, "Vzz_axis": "along c", "isotope": "121Sb", "quadrupole_coupling_size_MHz": 509, "highest_NQR_line_MHz": 153}, "Sb2": {"Vzz_1e21_V_per_m2": 38.2, "asymmetry": 0.03, "Vzz_axis": "towards a neighbouring Sb", "isotope": "121Sb", "quadrupole_coupling_size_MHz": 501, "highest_NQR_line_MHz": 150}}}, "ground_state": {"method": "r²SCAN+rVV10", "program": "dft", "energy_above_hull_meV_per_atom": 0, "magnetic_order": "ferromagnetic", "kind_of_order_is_decided_in_this_method": false}, "notes_on_the_results": {"notes": ["In 10²¹ V/m², Vzz comes out as +2.38 (asymmetry 0.82) at Ce. That isn't given as a value, since the f shell may be partly filled, and this calculation can't be relied on for which of its orbitals are filled.", "By Löwdin's projections, Sb1's p orbital along the axis of Vzz holds 1.36 electrons, and the two across it 1.00 each on average; Sb2's p orbital along the axis of Vzz holds 0.94 electrons, and the two across it 1.32 each on average. These counts move charge from anions to cations, so they compare only between sites with like neighbours, and to about 0.03 electron. In our tests such counts followed large changes of a gradient, but not always those of about 10%.", "Where the asymmetry is near 1, Vzz's sign and axis say little.", "The remaining notes are on the crystal's structure and ground state.", "Only estimates put some other structures of this formula higher, so one may still be lower. They rest partly on a stored DFT result in the DFT code's r²SCAN, shifted by a fit to the scale of the DFT code's r²SCAN+rVV10, and partly on structures that a learned potential relaxed, and DFT didn't.", "The magnetic order is undecided, since the lowest states are too close to rank with confidence.", "A distortion to a lower symmetry shifts atoms by up to 0.01 Å, which is averaged out in the structure that is given."]}, "run_times": {"this_property": ["r²SCAN+rVV10 single point with electric field gradients, with its SCF unconverged, 3 runs (24 atoms, spin-polarised): from 28 min (128 k-points) to 2.9 h (288 k-points) on 16 vCPUs (AMD EPYC), summing to 4.9 h.", "r²SCAN+rVV10 single point with electric field gradients, 2 runs (24 atoms, spin-polarised): 64 min (128 k-points) and 91 min (288 k-points) on 32 vCPUs (Intel Xeon).", "r²SCAN+rVV10 single point, with its SCF unconverged (24 atoms, 128 k-points, spin-polarised): 34 min on 16 vCPUs (AMD EPYC).", "r²SCAN+rVV10 single point (24 atoms, 128 k-points, spin-polarised): 43 min on 32 vCPUs (Intel Xeon).", "Together these used 193 vCPU-hours."]}}